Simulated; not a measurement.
{"formula": "SrPdCu", "space_group": "Imma", "property": "relaxed structure and formation energy", "method": {"name": "r²SCAN", "program": "dft", "known_error": "On alloys and other crystals with few anions or none in our tests, it missed measured formation enthalpies by 0.05 eV per atom and volumes by 1.5% on average. Its competing phases and elements may have used any of our builds. Put on one zero, their energies agreed within 0.13 meV per atom in nine of ten, but about one magnetic run in fifty ended in another state."}, "notes": ["A learned potential took the relaxation's first steps, and DFT finished it. No distortion of lower symmetry was looked for, except any that an order of spins or orbitals brings, so the crystal may be unstable against one.", "The hull is built from a list of measured and predicted phases of these elements, in the same method. Most of those were relaxed by a learned potential and then loosely by DFT, which in a few left the potential's cell as it was.", "In our tests the cohesive energies of 22 transition metals missed by 0.4 eV per atom on average, and a compound carries its elements' errors in proportion.", "The states at the Fermi level are averaged over about 0.1 eV.", "The formation energy is relative to fcc Sr (ferromagnetic in r²SCAN, unlike the real metal; the moments lower that metal by about 8 meV per Sr atom), fcc Pd (ferromagnetic in r²SCAN, unlike the real metal; the moments lower that metal by about 10 meV per Pd atom) and fcc Cu.", "Our list of phases has no other structure of this formula, so none was compared."], "values": {"formation_energy_eV_per_atom": -0.359, "energy_above_hull_meV_per_atom": 45, "cohesive_energy_eV_per_atom": 3.62, "band_gap_eV": 0.0, "states_at_fermi_level_per_eV_per_atom": 0.25, "unenhanced_sommerfeld_coefficient_mJ_per_K2_per_mol_of_atoms": 0.6, "density_g_per_cm3": 7.35, "volume_Å3_per_atom": 19.41, "magnetic_order": "none", "dimensions_of_bonding": 3, "is_polar": false, "nearest_neighbours_Å": {"Cu–Cu": 2.64, "Pd–Cu": 2.74, "Sr–Pd": 3.15}, "neighbours": {"Sr": "6 Pd (4 at 3.15 and 2 at 3.24 Å), 6 Cu (2 at 3.17 and 4 at 3.30 Å) and 4 Sr (2 at 3.29 and 2 at 3.43 Å)", "Pd": "4 Cu at 2.74 Å, 2 Pd at 2.86 Å and 6 Sr (4 at 3.15 and 2 at 3.24 Å) [icosahedron]", "Cu": "2 Cu at 2.64 Å, 4 Pd at 2.74 Å and 6 Sr (2 at 3.17 and 4 at 3.30 Å) [icosahedron]"}, "lowest_mixture_of_other_formulas": [{"formula": "SrPd", "space_group": "Cmcm", "share_of_atoms": 0.524, "formation_energy_eV_per_atom": -0.606, "structure_is_from": "the Materials Project"}, {"formula": "SrCu13", "space_group": "Fm-3c", "share_of_atoms": 0.333, "formation_energy_eV_per_atom": -0.031, "structure_is_by_analogy": true}, {"formula": "Sr2Pd3Cu", "space_group": "R-3m", "share_of_atoms": 0.143, "formation_energy_eV_per_atom": -0.538, "structure_is_by_analogy": true}], "energy_above_that_mixture_meV_per_atom": 45}, "structure": {"cell": {"a": 5.289, "b": 5.71, "c": 7.712}, "sites": [["Sr", "4e", 0, 0.25, 0.6229], ["Pd", "4a", 0, 0, 0], ["Cu", "4c", 0.25, 0.25, 0.25]], "relaxed_in": "r²SCAN", "before_relaxation": {"source": "a calculated one from the Alexandria database", "space_group": "Imma", "cell": {"a": 5.378, "b": 5.761, "c": 7.777}, "sites": [["Sr", "4e", 0, 0.25, 0.6232], ["Pd", "4a", 0, 0, 0], ["Cu", "4c", 0.25, 0.25, 0.25]]}}, "notes_on_the_results": {"notes": ["The relaxed crystal is itself among the listed phases, one from Alexandria.", "No lower state came from starting with parallel spins.", "Its electrons could fill whole bands, but these overlap the next by at least 1.36 eV."]}, "run_times": {"relaxation_and_ground_state": ["The learned potential PET-MAD, first guess at the structure, which DFT may not use (6 atoms): 10 s on 4 vCPUs (Intel Xeon).", "r²SCAN single point, 5 runs (6 atoms): from 5 s (288 k-points, light settings) to 11 s (800 k-points) on 4 vCPUs, summing to 43 s.", "r²SCAN relaxation (6 atoms, 7×7×7 k-mesh, 5 steps): 6 s on 16 vCPUs (AMD EPYC).", "r²SCAN single point with band energies (6 atoms, 384 k-points, bands at 286 k-points): 16 s on 4 vCPUs (AMD EPYC 9R45).", "Together these used 6.2 vCPU-minutes."]}}